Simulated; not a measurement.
{"formula": "BiMg2O2(PO4)", "space_group": "Pnma", "property": "point defect", "of": {"defect": "Li on Mg's site", "site": ["Mg", "4c", 0.4058, 0.25, 0.7984]}, "method": {"name": "HSE06 supercell at one k-point, with the atoms held where r²SCAN left them after a search in PBEsol, and corrected for its size", "program": "VASP 6.6.1, with our DFT code for the band gap and the permittivities, and pydefect 0.10.1 for the correction", "known_error": "Only two deep acceptors' levels were checked, which were 0.06 and 0.13 eV deeper than measured; it binds localised holes less deeply than our study in r²SCAN, by up to 2 eV in the widest gaps."}, "notes": ["Charges from +1 to −1 were calculated, in a supercell of 80 atoms whose images lie 9.4 Å apart. There, at one mean-value k-point, away from Γ, VASP relaxed nine defect structures with PBEsol, and then, with r²SCAN, the best at each charge that the defect held. A relaxation stops, often at its first step in the second functional, once it is predicted to gain under 4 meV more in the first or 8 meV in the second, and that gain is counted. One that runs out of steps may have up to 50 meV left. The size correction (after Kumagai and Oba) uses a static permittivity of 7.6 to 16.2 by axis. Of two sites it is on the one that is lowest at a charge of −1, by 0.13 eV in PBEsol. Its other charges were started only there, and on another site its levels may differ.", "Only the nearest neighbours are listed, so longer bonds may be left out.", "In such a compound of Bi, HSE06's gap may be too wide as well as too narrow, and the levels' depths err with it.", "The remaining notes are on the crystal's structure and ground state.", "With spin–orbit coupling a gap in r²SCAN is usually too narrow, so it needn't be nearer the real one than the gap without."], "caution": "The crystal's structure or ground state is in some doubt; see the notes after the results.", "structure": {"cell": {"a": 11.901, "b": 5.286, "c": 7.808}, "sites": [["Bi", "4c", 0.0971, 0.25, 0.0088], ["Mg", "4c", 0.4011, 0.25, 0.1906], ["Mg", "4c", 0.4058, 0.25, 0.7984], ["P", "4c", 0.1983, 0.25, 0.4823], ["O", "4c", 0.2551, 0.25, 0.3068], ["O", "4c", 0.284, 0.25, 0.6274], ["O", "8d", 0.0045, 0.5019, 0.8281], ["O", "8d", 0.1245, 0.0077, 0.4946]], "relaxed_in": "r²SCAN", "starting_structure": "a calculated one from the Materials Project"}, "values": {"host_band_gap_eV": 5.08, "stable_charges": [0, -1], "further_charges_may_be_stable": true, "transition_levels": [{"charges": "0/-1", "above_valence_band_eV": 0.78, "below_conduction_band_eV": 4.3}]}, "ground_state": {"method": "r²SCAN", "program": "our DFT code", "energy_above_hull_meV_per_atom": 0, "magnetic_order": "none"}, "notes_on_the_results": {"notes": ["VASP then ran HSE06 on three of the defect's structures and on the perfect cell, with the atoms held. Those are the states that were stable in r²SCAN or might become so, and the hybrid hasn't tested any other charge. The valence-band top is the perfect cell's highest level, moved by r²SCAN's step from its k-point to the true top, and the gap of 5.1 eV is HSE06's by our DFT code. These values leave out spin–orbit coupling, which narrows the ground state's gap by 0.45 eV.", "As the Fermi level rises through the gap, the defect's charge goes from 0 to −1. (0/−1) lies 0.78 eV above the valence-band top and 4.30 eV below the conduction-band bottom. No positive state was found to be stable in the gap (but no starting structure put a second hole into the first one's distortion).", "Counting from the valence-band top, the study from r²SCAN's energies, in the same gap, has (0/−1) at 1.35 eV. That study's energy at a charge of 0 isn't plain r²SCAN's, whose self-interaction tends to spread a carrier. The trapped hole's energy is taken from its orbital, as calculated in the same structure without that carrier.", "At a charge of −1, it has 5 O at 2.00 to 2.20 Å, where Mg had 5 O at 1.97 to 2.08 Å. At a charge of 0, with one unpaired electron and 66% of the atoms' spin on two O, it has 5 O at 1.97 to 2.22 Å, where Mg had 5 O at 1.97 to 2.08 Å.", "With self-interaction taken out, the study in r²SCAN traps a hole 1.35 eV from the valence-band top, at a charge of 0. Methods can differ by half an eV or more on such a carrier, even on one structure.", "The remaining notes are on the crystal's structure and ground state.", "The ground state's band edges weren't searched for again with spin–orbit coupling, so its gap with that may be too wide.", "Without spin–orbit coupling, a wide gap in r²SCAN of an oxide of Bi is typically within about 10% of the measured edge of absorption."]}, "run_times": {"this_property": ["Our DFT code, r²SCAN single point (40 atoms, 24 k-points): 18 s on 4 vCPUs (AMD EPYC).", "Our DFT code, HSE06 single point with band energies (40 atoms, 18 k-points, bands at 3 k-points): 3.0 min on 16 vCPUs (AMD EPYC).", "Our DFT code, r²SCAN single point with band energies (40 atoms, 54 k-points, bands at 4 k-points): 22 s on 16 vCPUs (Intel Xeon).", "Our DFT code, r²SCAN DFPT Γ-point phonons, permittivity and Born charges with their ground state (40 atoms, 24 k-points, further k-points of its own for the field's response): 3.3 min on 16 vCPUs (AMD EPYC).", "pydefect, finite-size charge corrections, 19 runs: 2 to 5 s each on 4 vCPUs, summing to 52 s.", "Its runs, timed or not, include those on the perfect crystal, and the semilocal search for the defect's structures."]}}